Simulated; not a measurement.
{"title": "Selective deposition: HfCl₄ [hafnium tetrachloride] on a layer of the inhibitor BuPO₃H₂ [butylphosphonic acid] on methylated amorphous SiO₂ (a model of SiOCH), with 2.8 Si–CH₃ and 1.4 OH per nm²", "layer": {"each_molecule_binds_by": "BuPO₃H₂ + OH* → PC₄H₁₀O₃* + H₂O", "molecules_in_the_full_cell": 1, "molecules_per_nm2": 0.7, "note": "The layer is taken as given here, whether or not it would form and last at a process's temperature."}, "notation": "A star marks what is bound to the surface, and an inhibitor's group is written as its formula in square brackets.", "series": [{"series": "Selective deposition: HfCl₄ [hafnium tetrachloride] on a layer of BuPO₃H₂ [butylphosphonic acid] on each surface", "what_changes": "the surface"}, {"series": "Selective deposition: each precursor on a layer of BuPO₃H₂ [butylphosphonic acid] on methylated amorphous SiO₂ (a model of SiOCH), with 2.8 Si–CH₃ and 1.4 OH per nm²", "what_changes": "the precursor"}, {"series": "Selective deposition: HfCl₄ [hafnium tetrachloride] on a layer of each inhibitor on methylated amorphous SiO₂ (a model of SiOCH), with 2.8 Si–CH₃ and 1.4 OH per nm²", "what_changes": "the inhibitor"}], "method": {"slab": "The slab was cut from a glass that the learned potential PET-MAD-S 1.6 quenched from the melt, and that r²SCAN+rVV10 relaxed to zero stress. Its lower part is held, and the cut bonds there are capped with H or OH. That potential chose which silanols to condense, and CH₃ then took the place of four of the six OH that were left. One OH lies in the open, and the other is sheltered, on a Si that also bears a CH₃. r²SCAN+rVV10 relaxed that, and found none of a learned potential's annealed forms lower. Learned potentials proposed the layer's packing. For this record DFT relaxed all but the 34 held atoms of the slab's 125 (Si₂₉PC₈H₂₉O₅₈), in a periodic cell of 12.05 by 12.04 Å at 91° (1.45 nm²) that is 27.5 Å high.", "dft": "Plane-wave PAW DFT in our DFT code, with a cutoff of 540 eV (around which the plane waves fade out), the Γ point alone, Gaussian smearing of 0.01 eV and a dipole correction. Each gas is one molecule in a box, at the same cutoff. Structures were converged on r²SCAN+rVV10's own forces, to 0.05 eV/Å, or at worst 0.1, unless a doubt says otherwise, by our optimiser, in which a learned potential only chooses the next point. Each energy is then a single point with a search for lower electronic states, magnetic ones included. The values in HSE06-D3(BJ), optB88-vdW, rev-vdW-DF2 and ωB97M-V are such single points on r²SCAN+rVV10's structures, and not those methods' own minima or saddles. VASP 6.6.1 repeated r²SCAN+rVV10's single points, with its own PAW datasets and a cutoff of 600 eV.", "search": "The structures were proposed by the potential PET-MAD (PET-MAD-S 1.6, learned from r²SCAN without spin), with D3(BJ) added. For binding, the whole precursor was dropped on the layer from up to 32 starts, and the lowest were briefly annealed with the layer. A reaction's own start counts as bound too, unless the potential's way in to it has a hump that would hinder it. A lower start behind such a hump is noted, or listed as a reaction if it binds by over 1.8 eV. Each search's energies count from the lowest, in DFT, of a few forms of the layer alone, among them any lower one that it had itself made. These reactions were searched, unless a note says otherwise: the sort that is fastest on the clean face and up to two others, at the roomiest places that the layer leaves, and the likeliest of a few sorts of attack on the inhibitor. For each, the precursor was lowered into the layer from up to 32 starts, held with its bonds half made, and annealed. The lowest structures were climbed to saddles, or scanned along those bonds. Where the top was low, the precursor was also drawn back out by stages, to look for a higher point on its way in. DFT then converged the best path's top and its products, but didn't follow the path between them. A saddle has a negative curvature in DFT along the reacting bonds, and may have soft unstable motions besides. Where none was reached, the top is a structure that springs held, without the springs' energy, which can lie above or below the true saddle. Where the way in has a top too, the values are for the one whose free energy at 500 K is estimated to be higher, and each rate takes whichever is higher by its own method and temperature. A second learned potential also annealed some of the best structures, and its structure is used where DFT found that clearly lower. A lower pose or path, or another reaction altogether, may exist.", "states": "All of these are r²SCAN+rVV10's, unless a key names another method. An atom's number is its place in the cell, and a bonded neighbour is any atom within about 1.3 times the sum of the covalent radii, which at a saddle can be a mere contact. Energies count from the surface before the step, with any arriving gas far away. A slab's gap and edges are those of the whole thin slab at its k-points, surface states and underside included, so they aren't the material's own. The dipole is the whole cell's, and is positive where its positive end is on top. The room above a site is the mean distance to the inhibitors' nearest heavy atom from points 1.5, 3 and 4.5 Å above it, each counted up to 6 Å. Positions are those of the precursor and the atoms that hold it, with the vacuum along +z.", "rates": "Rates are by transition-state theory, from each named method's energies on r²SCAN+rVV10's structures, with a value for each temperature. The spread is the range of the methods' logarithms. rev-vdW-DF2 and optB88-vdW are close kin, so their agreement shows little. Gases are ideal, with their translation, rigid rotation, symmetry number and spin. Vibrations from the clean face are r²SCAN+rVV10's harmonic ones for the same sort of state without the inhibitor, so they leave out any entropy that crowding takes. Estimated vibrations come from a rule of ours, which turns a gas's rigid motions into soft vibrations and is fitted to calculated ones, so their prefactors are only typical ones. On 919 calculated states, most of them outside that fit, it misses the free energy's thermal part by 12% on average (about 13-fold in a rate at 280 °C), and by far more with bulky ligands, so it's shifted to match a like calculated state where there is one. Every site is taken to cover 0.2 nm², to match the calculated one, to ignore its neighbours and to trap each molecule that strikes it while it's empty. Desorption follows from that by detailed balance. “At once” marks a constant over kT/h, about 10¹³ s⁻¹, where this theory fails and no spread is given. A reaction's rate is how fast an unreacted site is converted for good, if that were its only reaction. A product can fall back until its by-product leaves, or until a further step uses it up, which is assumed to take a second. Only the time that a site spends unreacted is counted, so a rate can exceed that step's. The rate includes the wait for a molecule, so it can't exceed the collisions, and methods that all reach that limit may still differ on the barrier. Tunnelling, other conformers and a weakly bound molecule's free gliding are left out, so the spread isn't the whole error. These are single steps on an ideal face, and not rates of growth."}, "known_errors": ["This method's transition states missed our check against measurements: r²SCAN+rVV10 put 18 of 19, mostly of small molecules on silicon and metals, lower against the gas than experiments do, and was off by 0.38 eV on average (76% of their mean size, or 3.7 decades in a rate at 250 °C), and rev-vdW-DF2 by 0.30 eV (59%). A second check judged r²SCAN+rVV10's mean errors by pass marks that we fixed beforehand. Its measurements are mostly of small molecules, and its desorptions mostly of weakly bound ones, near 200 K. The 55 free-energy barriers to desorption from metals were 22% off, mostly too high, which passes, but is no better than guessing one value for all (rev-vdW-DF2 was 30% off, mostly too low, and misses). Without Au and Ag r²SCAN+rVV10's error is 32%, which would miss. The 31 on bare oxides and graphite were 18% off, which passes (rev-vdW-DF2 was 29% off, and misses). The 20 prefactors of desorption were 1.5 decades off, mostly too high, which only just passes, but is no better than guessing one value for all. The 16 free-energy barriers to a first reaction on metals were 26% off, mostly too low, which misses (rev-vdW-DF2 was 26% off, mostly too low, and misses). The 14 free-energy barriers to a layer's decomposition on metals were 51% off, mostly too high, which misses, and is no better than guessing one value for all (rev-vdW-DF2 was 50% off, and misses). The worst was four times too high, in a perfect layer that left its fragments no free site, and 3 more layers gave no value. The 10 chances that a precursor reacts at a collision were 4.2 decades off, too high in 8, which misses, and is no better than guessing one value for all (rev-vdW-DF2 was 4.0 decades off, too high in 8, and misses). About half of those references are our estimates from the dose that saturates a face, whereas the calculation is for its best site. The 12 chances that H₂ or CH₄ reacts at a collision with a metal were 1.6 decades off, too high in 12, which passes (rev-vdW-DF2 was 1.0 decades off, too high in 10, and passes). The 43 full layers' densities were 27% off, which misses. On metals the outcome was right for 42 of 43 molecules that react on heating, and 18 of 27 that leave whole, which misses. Another 5 of its slowest cases hadn't ended. No rate was checked for a precursor of Mo, Ru or Hf, on a native oxide, or for any precursor on a layer.", "The layer is one packing in a small periodic cell, on an ideal slab, and a missing molecule repeats in every cell. A real layer has a range of gaps, and boundaries and dirt, and can spread aside to make room. A co-reactant can also change it, as by hydrolysing a silane's remaining ligands. So these numbers don't say whether a real film grows. No barrier in a layer has been checked against a measurement.", "Forty cases on layers were searched again, from another seed and with twice the effort. In r²SCAN+rVV10, 76 bound states moved by 0.06 eV on average (5% of the binding), and three were lower by 0.2 to 0.9 eV. 126 reactions' tops moved by 0.15 eV (13% of their mean distance from the gas's level): 12 were lower by 0.2 to 1.3 eV, and 14 higher by 0.2 to 1.0. So the fastest rate at 250 °C moved over a hundredfold on 17 of 75 faces. Both searches share their potentials and their rules for sites, and can miss the same path.", "Outside the rates, energies are electronic ones, extrapolated to no smearing, with no zero-point, thermal or entropy terms and no spin–orbit coupling. They hold for this slab and coverage, and the slab's size wasn't varied for this case.", "These are calculated steps on ideal slabs, and no forecast of whether or where a film grows, even where the methods agree. A rule that we built on such steps called 22 of 50 published cases of selective deposition rightly (44%), where always saying “no selectivity” gets 25.", "The SiOCH slab may not be in its lowest form. "], "doubts": ["This is one patch of 1.5 nm² of one glass, whose sites differ from each other and from other patches'. It has strained small rings, and hollows about 5 Å deep. Its methyls are all on top, where a real low-k film also has them inside, and often pores."], "on_the_full_layer": {"the_layer_alone": {"room_above_the_roomiest_site_Å": 5.7, "gap_eV": {"r²SCAN+rVV10": 5.95, "HSE06-D3(BJ)": 6.91}, "band_edges_from_the_vacuum_eV": {"r²SCAN+rVV10": {"highest_filled": -7.03, "lowest_empty": -1.08}, "HSE06-D3(BJ)": {"highest_filled": -7.78, "lowest_empty": -0.87}}, "dipole_e_Å": 0.14}, "binding": {"value": {"quantity": "adsorption energy of the whole precursor, which is negative where it binds", "eV": {"r²SCAN+rVV10": -1.66, "HSE06-D3(BJ)": -1.74, "optB88-vdW": -1.65, "rev-vdW-DF2": -1.43, "ωB97M-V": -1.77, "r²SCAN+rVV10 in VASP": -1.69}, "agreement": "The slab's 5 methods with dispersion agree on the sign, and span 0.34 eV, or 20% of r²SCAN+rVV10's value."}, "held_by": "bonding of its Hf to an inhibitor's O, bonding of its Hf to the face's O and hydrogen bonding of its Cl to an inhibitor's H", "shortest_distances_Å": {"its Cl to an inhibitor's H": 2.02, "its Hf to the face's O": 2.46, "its Hf to an inhibitor's O": 2.16}, "height_of_its_Hf_above_the_undisturbed_layer's_highest_heavy_atom_Å": 0.2, "bader_charge_of_the_bound_molecule_e": -0.07}, "reactions": [{"sort": "exchange of its Cl with the face's O–H", "equation": "O–H* + HfCl₄ → O–HfCl₃* + HCl", "outcome": "DFT converged a saddle, which in the learned potential leads from the whole precursor to the products. On the way in between the inhibitors, the potential found no hump that lay above both its own top of the reaction and a level 1.1 eV under the gas.", "values": [{"quantity": "energy of the saddle, from the layer and the gas apart", "eV": {"r²SCAN+rVV10": 0.22, "HSE06-D3(BJ)": 0.12, "optB88-vdW": 0.08, "rev-vdW-DF2": 0.27, "ωB97M-V": 0.27, "r²SCAN+rVV10 in VASP": 0.19}, "agreement": "The slab's 5 methods with dispersion agree on the sign, and span 0.19 eV, or 86% of r²SCAN+rVV10's value."}, {"quantity": "barrier, from the bound precursor to the saddle", "eV": {"r²SCAN+rVV10": 1.87, "HSE06-D3(BJ)": 1.86, "optB88-vdW": 1.73, "rev-vdW-DF2": 1.71, "ωB97M-V": 2.04, "r²SCAN+rVV10 in VASP": 1.88}, "agreement": "The slab's 5 methods with dispersion span 0.33 eV, or 18% of r²SCAN+rVV10's value."}, {"quantity": "that top less the same reaction's on the clean face, each from its own reactants apart, in its own cell and at its own best site, which needn't be the same one", "eV": {"r²SCAN+rVV10": 0.5, "HSE06-D3(BJ)": 0.51, "optB88-vdW": 0.47, "rev-vdW-DF2": 0.49, "ωB97M-V": 0.49}, "agreement": "The slab's 5 methods with dispersion agree on the sign, and span 0.04 eV, or 8% of r²SCAN+rVV10's value."}, {"quantity": "reaction energy with all the products on the surface, from the layer and the gas apart", "eV": {"r²SCAN+rVV10": -0.06, "HSE06-D3(BJ)": -0.2, "optB88-vdW": -0.24, "rev-vdW-DF2": 0.01, "ωB97M-V": -0.13, "r²SCAN+rVV10 in VASP": -0.08}, "agreement": "The slab's 5 methods with dispersion lie on both sides of zero, and span 0.25 eV, about a value near zero."}, {"quantity": "reaction energy with its last product in the gas, from the layer and the gas apart", "eV": {"r²SCAN+rVV10": 0.31, "HSE06-D3(BJ)": 0.12, "optB88-vdW": 0.12, "rev-vdW-DF2": 0.31, "ωB97M-V": 0.22, "r²SCAN+rVV10 in VASP": 0.3}, "agreement": "The slab's 5 methods with dispersion agree on the sign, and span 0.19 eV, or 61% of r²SCAN+rVV10's value."}], "states": [{"state": "the reaction's top", "energy_eV": 0.22, "lengths_Å": {"H107–Cl129": 1.43, "Hf126–O106": 2.02, "O106–H107": 1.41, "Hf126–Cl129": 2.77}, "height_of_its_Hf_above_the_undisturbed_layer's_highest_heavy_atom_Å": -0.3, "bonded_neighbours_Å": {"O106": "Si72 1.65, Hf126 2.02", "H107": "Cl129 1.43", "Hf126": "O106 2.02, Cl128 2.32, Cl127 2.32, Cl130 2.32, Cl129 2.77", "Cl129": "H107 1.43, Hf126 2.77"}, "bader_charges_e": {"O106": -1.47, "H107": 0.48, "Hf126": 2.49, "Cl129": -0.52}, "gap_eV": {"r²SCAN+rVV10": 4.63, "HSE06-D3(BJ)": 5.76}, "dipole_e_Å": -0.16}, {"state": "the products on the surface", "energy_eV": -0.06, "lengths_Å": {"H107–Cl129": 1.31, "Hf126–O106": 1.92, "O106–H107": 3.01, "Hf126–Cl129": 3.03}, "height_of_its_Hf_above_the_undisturbed_layer's_highest_heavy_atom_Å": -0.6, "bonded_neighbours_Å": {"O106": "Si72 1.63, Hf126 1.92", "H107": "Cl129 1.31", "Hf126": "O106 1.92, Cl127 2.31, Cl130 2.32, Cl128 2.34, Cl129 3.03", "Cl129": "H107 1.31, Hf126 3.03"}, "bader_charges_e": {"O106": -1.48, "H107": 0.38, "Hf126": 2.49, "Cl129": -0.37}, "gap_eV": {"r²SCAN+rVV10": 4.97, "HSE06-D3(BJ)": 6.11}, "dipole_e_Å": -0.26}, {"state": "the surface without what leaves", "energy_eV": 0.31, "lengths_Å": {"Hf126–O106": 1.9}, "height_of_its_Hf_above_the_undisturbed_layer's_highest_heavy_atom_Å": -1.2, "bonded_neighbours_Å": {"O106": "Si72 1.64, Hf126 1.90", "Hf126": "O106 1.90, Cl130 2.31, Cl127 2.32, Cl128 2.33"}, "bader_charges_e": {"O106": -1.46, "Hf126": 2.48}, "gap_eV": {"r²SCAN+rVV10": 5.03, "HSE06-D3(BJ)": 6.17}, "dipole_e_Å": 0.0}]}, {"sort": "an attack at the inhibitor's own O–H, with the precursor bonding to that group's free O", "equation": "[C₄H₉O₃P]H* + HfCl₄ → [C₄H₉O₃P]HfCl₃* + HCl", "outcome": "Its products lie above any top that was found, so it rises to them.", "doubts": ["Some of these results are doubtful; see the notes after them."], "values": [{"quantity": "reaction energy with its last product in the gas, from the layer and the gas apart", "eV": {"r²SCAN+rVV10": -0.29, "HSE06-D3(BJ)": -0.41, "optB88-vdW": -0.41, "rev-vdW-DF2": -0.26, "ωB97M-V": -0.38, "r²SCAN+rVV10 in VASP": -0.31}, "agreement": "The slab's 5 methods with dispersion agree on the sign, and span 0.15 eV, or 52% of r²SCAN+rVV10's value."}], "states": [{"state": "the surface without what leaves", "energy_eV": -0.29, "lengths_Å": {"Hf126–O114": 1.98}, "height_of_its_Hf_above_the_undisturbed_layer's_highest_heavy_atom_Å": 0.1, "bonded_neighbours_Å": {"O114": "P112 1.59, Hf126 1.98", "O115": "P112 1.47", "Hf126": "O114 1.98, O80 2.41, Cl129 2.32, Cl130 2.33, Cl128 2.35"}, "bader_charges_e": {"O114": -1.47, "O115": -1.53, "Hf126": 2.52}, "gap_eV": {"r²SCAN+rVV10": 4.82, "HSE06-D3(BJ)": 5.97}, "dipole_e_Å": -0.81}], "positions_Å": {"the surface without what leaves": "O80 12.25 -4.10 15.41; P112 11.39 -0.16 17.08; O114 12.26 -1.43 16.68; O115 10.09 -0.55 17.64; Hf126 12.27 -3.16 17.63; Cl128 14.29 -4.36 17.67; Cl129 12.46 -2.32 19.79; Cl130 10.32 -4.41 17.94"}, "notes_on_the_results": {"doubts": ["Its product's acid group has another O that could also bond to the Hf. That chelate wasn't searched for, and may be lower.", "In the learned potential its products didn't keep the equation's bonds while they lay together on the surface, so only their energy apart is given."]}}], "rates": {"celsius": [150, 250, 350], "gas_pressure_Pa": 10, "log10_collisions_with_a_site_per_second": [4.2, 4.1, 4.1], "the_whole_molecule": {"vibrations": "estimated", "entropy_of_adsorption_J_per_mol_K_at_250_C_and_1_bar": -183, "desorption": {"log10_prefactor_per_second_at_250_C": 17.5, "arrhenius_activation_energy_eV_at_250_C": {"r²SCAN+rVV10": 1.67, "rev-vdW-DF2": 1.45, "optB88-vdW": 1.66, "HSE06-D3(BJ)": 1.76, "ωB97M-V": 1.79}, "log10_rate_constant_per_second": {"r²SCAN+rVV10": [-2.5, 1.4, 3.9], "rev-vdW-DF2": [0.2, 3.5, 5.7], "optB88-vdW": [-2.4, 1.4, 4.0], "HSE06-D3(BJ)": [-3.5, 0.5, 3.2], "ωB97M-V": [-3.8, 0.2, 3.0], "spread": [4.0, 3.3, 2.7]}}, "log10_share_of_sites_taken_if_it_did_not_react": {"r²SCAN+rVV10": [0.0, 0.0, -0.2], "rev-vdW-DF2": [0.0, -0.1, -1.7], "optB88-vdW": [0.0, 0.0, -0.3], "HSE06-D3(BJ)": [0.0, 0.0, -0.1], "ωB97M-V": [0.0, 0.0, 0.0], "spread": [0.0, 0.1, 1.7]}}, "reactions": [{"equation": "O–H* + HfCl₄ → O–HfCl₃* + HCl", "vibrations": "from the clean face and estimated", "over_its_transition_state_from_the_bound_molecule": {"log10_prefactor_per_second_at_250_C": 13.1, "log10_rate_constant_per_second": {"r²SCAN+rVV10": [-9.1, -4.8, -2.0], "rev-vdW-DF2": [-7.1, -3.3, -0.6], "optB88-vdW": [-7.4, -3.5, -0.8], "HSE06-D3(BJ)": [-8.9, -4.7, -1.9], "ωB97M-V": [-11.1, -6.5, -3.3], "spread": [4.0, 3.2, 2.7]}}, "log10_rate_per_site_per_second_if_it_were_the_only_reaction": {"r²SCAN+rVV10": [-9.1, -4.9, -2.2], "rev-vdW-DF2": [-7.1, -3.4, -2.3], "optB88-vdW": [-7.4, -3.5, -1.1], "HSE06-D3(BJ)": [-8.9, -4.7, -1.9], "ωB97M-V": [-11.1, -6.5, -3.4], "spread": [4.0, 3.1, 2.3]}}, {"equation": "[C₄H₉O₃P]H* + HfCl₄ → [C₄H₉O₃P]HfCl₃* + HCl, where the inhibitor's group is in square brackets", "note": "Its energy rises all the way to its products, with no transition state.", "vibrations": "estimated", "log10_chance_that_a_colliding_molecule_reacts_before_it_leaves": {"r²SCAN+rVV10": [0.0, 0.0, 0.0], "rev-vdW-DF2": [0.0, 0.0, 0.0], "optB88-vdW": [0.0, 0.0, 0.0], "HSE06-D3(BJ)": [0.0, 0.0, 0.0], "ωB97M-V": [0.0, 0.0, 0.0], "spread": [0.0, 0.0, 0.0]}, "log10_rate_per_site_per_second_if_it_were_the_only_reaction": {"r²SCAN+rVV10": [0.2, 3.2, 4.0], "rev-vdW-DF2": [2.6, 4.1, 4.0], "optB88-vdW": [1.8, 4.0, 4.1], "HSE06-D3(BJ)": [0.6, 3.5, 4.1], "ωB97M-V": [0.0, 3.1, 4.0], "spread": [2.6, 1.0, 0.1]}}]}}, "run_times": ["annealing of the layer with the learned potential PET-MAD and D3(BJ) (125 atoms): 467 s on 16 vCPUs (AMD EPYC).", "search for the precursor's poses on the layer with the learned potential PET-MAD and D3(BJ) (130 atoms): 509 s on 16 vCPUs (Intel Xeon).", "search for the precursor's reaction in the layer with the learned potential PET-MAD and D3(BJ), 2 runs (130 atoms): 1,721 to 2,336 s each on 16 vCPUs (AMD EPYC, Intel Xeon).", "r²SCAN+rVV10 relaxation of a molecule in our DFT code, with the learned potential PET-MAD choosing the steps, 2 runs (2 to 5 atoms): 15 to 19 s each on 8 vCPUs (AMD EPYC).", "r²SCAN+rVV10 single point of a molecule in our DFT code, with a search for lower electronic states, 2 runs (2 to 5 atoms): 16 to 35 s each on 8 vCPUs (AMD EPYC).", "r²SCAN+rVV10 relaxation in our DFT code, with the learned potential PET-MAD choosing the steps, 5 runs (125 to 130 atoms): 25 to 82 s each on 16 vCPUs (AMD EPYC).", "anneals by molecular dynamics, and relaxations with a learned potential, and not DFT, 3 runs (130 atoms): 84 to 151 s each on one shared H100.", "r²SCAN+rVV10 single point in our DFT code, with a search for lower electronic states, 7 runs (125 to 130 atoms): 64 to 137 s each on 16 vCPUs (AMD EPYC).", "r²SCAN+rVV10 search for a saddle in our DFT code, with the learned potential PET-MAD choosing the steps (130 atoms): 94 s on 16 vCPUs (AMD EPYC).", "r²SCAN+rVV10 held relaxation in our DFT code, with the learned potential PET-MAD choosing the steps, 2 runs (130 atoms): 62 to 70 s each on 16 vCPUs (AMD EPYC).", "rev-vdW-DF2 single point in our DFT code, with a search for lower electronic states (125 atoms): 55 s on 16 vCPUs (AMD EPYC).", "optB88-vdW single point in our DFT code, with a search for lower electronic states (125 atoms): 50 s on 16 vCPUs (AMD EPYC).", "HSE06-D3(BJ) single point in our DFT code, with a search for lower electronic states (125 atoms): 15 s on one H100.", "ωB97M-V single point in our DFT code, with a search for lower electronic states (125 atoms): 29 s on one H200.", "rev-vdW-DF2 single point of a molecule in our DFT code, with a search for lower electronic states, 2 runs (2 to 5 atoms): 15 to 25 s each on 8 vCPUs (AMD EPYC).", "optB88-vdW single point of a molecule in our DFT code, with a search for lower electronic states, 2 runs (2 to 5 atoms): 11 to 25 s each on 8 vCPUs (AMD EPYC).", "HSE06-D3(BJ) single point of a molecule in our DFT code, with a search for lower electronic states, 2 runs (2 to 5 atoms): 14 to 31 s each on 8 vCPUs (AMD EPYC).", "ωB97M-V single point of a molecule in our DFT code, with a search for lower electronic states, 2 runs (2 to 5 atoms): 35 to 54 s each on 8 vCPUs (AMD EPYC).", "rev-vdW-DF2 single points on 6 structures in our DFT code, with a search for lower electronic states (130 atoms): 482 s on 16 vCPUs (AMD EPYC).", "optB88-vdW single points on 6 structures in our DFT code, with a search for lower electronic states (130 atoms): 440 s on 16 vCPUs (AMD EPYC).", "HSE06-D3(BJ) single points on 6 structures in our DFT code, with a search for lower electronic states (130 atoms): 93 s on one H200.", "ωB97M-V single points on 6 structures in our DFT code, with a search for lower electronic states (130 atoms): 162 s on one H200."]}